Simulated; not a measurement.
{"formula": "V3Si", "space_group": "Pm-3n", "property": "dilute substitutional solute", "of": {"solute": "As"}, "method": {"name": "r²SCAN supercell, relaxed in a fixed cell and corrected for its strain", "program": "dft", "known_error": "In pure non-magnetic metals, plain r²SCAN missed 22 measured heats of solution by 0.13 eV on average and up to 0.5, 32 changes of volume by 0.6 Å³ and up to 3.8, with transition metals' the worst, and 18 bindings with a vacancy by 0.07 eV and up to 0.2, and all three heats at saturation were 0.3 to 0.7 eV too high; no compound was checked; no magnet was checked in this functional."}, "notes": ["One atom of As took the place of one of Si or V in a ferromagnetic supercell of 64 atoms that repeats every 9.4 Å, and the atoms were relaxed in the fixed cell. Each of two unlike sites was calculated."], "caution": "The crystal's structure or ground state is in some doubt; see the notes after the results.", "structure": {"cell": {"a": 4.677}, "sites": [["V", "6c", 0.25, 0, 0.5], ["Si", "2a", 0, 0, 0]], "relaxed_in": "r²SCAN", "starting_structure": "a measured one from the Crystallography Open Database"}, "values": {"replaces": "Si", "heat_of_solution_from_its_element_eV": -1.99, "chemical_potential_of_the_replaced_atom_for_that_heat_from_its_element_eV": -1.87, "heat_of_solution_at_saturation_eV": 0.02, "change_of_volume_Å3_per_solute_atom": 1.1}, "ground_state": {"method": "r²SCAN", "program": "dft", "energy_above_hull_meV_per_atom": 0, "magnetic_order": "ferromagnetic", "kind_of_order_is_decided_in_this_method": false}, "notes_on_the_results": {"notes": ["Its heat of solution on Si is −1.99 eV, counted from black As (space group Cmce, not its usual form), so dissolving it gives off heat. That is for the growth of the host that favours the solute most, with a chemical potential, counted from the element at 0 K, of −1.87 eV for Si, in equilibrium with solid V₁₃Si₃ from our own calculations. The heat would be 0.10 eV on V, in the growth that favours each. So those differences needn't be site preferences. The As prefers the site of Si to that of V by 2.32 eV where the host is grown poorest in Si, and the site of Si to that of V by 1.40 eV where it is poorest in V. At saturation the heat on Si is 0.02 eV, with chemical potentials, counted from the elements at 0 K, of −1.32 eV for As and −1.19 eV for Si, in equilibrium with solid V₆SiAs from OQMD. That heat depends on how stable solid V₆SiAs really is, for which only a predicted structure was used. With little or no cost even then, it may dissolve far beyond the dilute limit, or form a compound that isn't listed.", "With the As on Si, relaxing moves the nearest atoms: 12 V by 0.03 Å outwards. The As stays on the site, and as nearest neighbours has 12 V at 2.64 Å. By the cell's stress and the host's bulk modulus, each atom of As would swell the crystal by 1.1 Å³, or 9% of a mean atom's volume. The As has next to no moment. It changes the crystal's net moment by −2.00 μB.", "On V the As would change the volume by +2.6 Å³, and has 10 V at 2.39 to 2.86 Å and 4 Si at 2.76 Å.", "No site between the atoms was calculated. Each cell was relaxed again after the As had been pushed 0.3 Å off its place, so that no symmetry could hold it. That gained no more than 0.02 eV. A lower form may still have been missed. Zero-point motion and the entropy of vibrations are left out.", "The remaining notes are on the crystal's structure and ground state.", "The magnetic order is undecided, since the lowest states are too close to rank with confidence. DFT often gives a metal weak moments that the real one lacks, so this one's may not be real."]}, "run_times": {"this_property": ["Choice of a supercell: 6 s on 16 vCPUs (AMD EPYC).", "r²SCAN single point (8 atoms, 2,048 k-points, spin-polarised): 15 s on 4 vCPUs (AMD EPYC).", "r²SCAN single point, 2 runs (8 atoms, 2,048 k-points, spin-polarised): 19 to 21 s each on 4 vCPUs (AMD EPYC).", "r²SCAN single point, 2 runs (64 atoms, 256 k-points): 1.8 min (spin-polarised) and 1.9 min on 16 vCPUs (AMD EPYC).", "r²SCAN relaxation in a fixed cell, 7 runs (64 atoms, 3×3×3 k-mesh): from 35 s to 3.7 min (both of those: spin-polarised, 5 steps) on 16 vCPUs (AMD EPYC), summing to 11 min.", "Together these used 4.1 vCPU-hours.", "Its runs, timed or not, include those on the perfect crystal, but not any shared ones behind its elements' energies and its competing phases."]}}